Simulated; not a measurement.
{"step": "AlH3(N(CH3)3)* → AlH2(N(CH3)3)* + H*", "covered_by": "Me-amd*, 5 in the cell, or 2.5 a nm²", "abbreviations": {"Me-amd": "N,N'-dimethylacetamidinate, C4H9N2"}, "face": "Al₃Sc(111)", "about": "Part of a network of reactions for the thermal atomic layer deposition of Al3Sc on itself. The slab was cut from the crystal at rev-vdW-DF2's lattice (a = 4.094 Å), and is 7.3 Å thick, with its lowest 50% of atoms held and Al and Sc outermost. In rev-vdW-DF2 it had the lowest surface energy of 9 endings of 5 low-index faces that aren't polar, each in its smallest cell, at chemical potentials midway between those of the film's equilibria with its two neighbouring solids. In rev-vdW-DF2's tests of this slab with Cl, CO and an adatom, a finer k-mesh than the energies' moved an energy of adsorption by up to 0.03 eV (2.3%), a wider cell (where the site was the same) by 0.04 eV (2.8%), and more held layers by 0.11 eV (7.6%), where the percentages are of those energies' mean size.", "method": "Plane-wave PAW DFT in our DFT code. rev-vdW-DF2 made the structures and vibrations, from starts that learned potentials proposed, and r²SCAN+rVV10, optB88-vdW and RPBE are single points on those structures. optB88-vdW is close kin to rev-vdW-DF2, so their agreement shows little. RPBE has no dispersion, so it binds large fragments too weakly, to the slab and to each other. A star marks what is adsorbed. Energies are electronic, with no zero-point energy unless they say so. PET-MAD ran with D3 dispersion. The slab is Al84Sc28, with its lowest 56 atoms held, in a cell of 2.03 nm² by 27.5 Å, with a dipole correction. Its k-mesh is 2×2 shifted for structures and 2×2 shifted for energies, which are extrapolated from a Gaussian smearing of 0.2 eV. Each energy had a search for lower electronic states. rev-vdW-DF2's also tested for a magnet, and the other methods have spin only where it found one. In a bond or a structure the slab's atoms are marked (s) and the layer's (l), and z is from the slab's highest atom under the layer alone. Atoms count as bonded within 1.22 times the sum of their covalent radii plus 0.1 Å, and hollows of different stacking aren't told apart. Wavenumbers are with the slab held still, so by the reduced mass the stretch of a bond to one of its atoms is too low, by up to about half where that atom is much the lighter. The layer is held still too, so the stretch of a heavy atom's bond to one of its light atoms can be several times too low. The layer's copies are spectators, and whatever the equation names is added to them. Every structure has that same count, which stay whole on the slab but are arranged anew, and its energy is taken against the layer alone, as its own search arranged it, which needn't be the lowest way. What is added can squeeze the spectators into the rest of a small cell, which can cost more than on a wide face at this coverage. Only a metal atom that is added, bare or in a complex, may bond to spectators, and not if one of its ligands is their like. Any other bond to one counts as another species, and so as another step. Whether such a layer would form, or last at a process's temperature, isn't tested here. Each reactant and product is at its lowest found, in a cell of its own with the whole layer. But AlH3(N(CH3)3)* was sought by landing the free molecule, so a lower form may lie behind a barrier. A path may pass through such a form, and the values still count from the given one.", "the_layer_alone_in_rev-vdW-DF2": {"copies_by_their_bonds": {"N to 1 Al; N to 1 Sc": 2, "C to 1 Al and 1 Sc; N to 1 Al and 1 Sc (×2)": 2, "C to 1 Sc; N to 1 Al and 1 Sc (×2)": 1}}, "search": "The learned potential PET-MAD began 18 scans and 40 guesses with the bonds half made, tried tops in 64 further arrangements of the spectators, and refined the lowest. DFT tried 2 of its lowest paths, and a lower one may exist. Moves between sites, of the spectators too, are taken to be faster than the step.", "known_errors": ["Against 15 barriers of small molecules on Ru, Rh, Ir and NiAl, derived from measurements (three are those of functionals that match molecular beams, one of them RPBE), the mean absolute error was 0.41 eV (46% of the mean size) in rev-vdW-DF2, 0.50 (55%) in r²SCAN+rVV10, 0.35 (39%) in optB88-vdW and 0.16 (18%) in RPBE. On average rev-vdW-DF2 put the 7 from the gas 0.56 eV (77%) too low, the 5 splittings on the surface 0.29 eV (31%) too low and the 3 recombinations 0.28 eV (22%) too high. In rev-vdW-DF2, 29 differences between them of over 0.2 eV (0.87 on average) were 58% off, and 86% had the right sign. So rev-vdW-DF2 missed our pass mark (0.2 eV and 25%, with differences under 50% off and 85% right in sign). RPBE met it. Trends between faces are barely tested. No measured case had a halogen, a precursor or a large ligand, or was on Mo or a silicide.", "In all 26 whole reactions that were checked against tabulated enthalpies (of metal halides, carbonyls and RuO₄), all four methods put the way from the gaseous precursor to the film too far uphill, by a mean 1.6 to 1.9 eV a molecule (47% to 57% of the mean size). Their spread doesn't show this error, and how it's shared among the steps is unknown.", "That check is of clean faces. Among spectators only two values were checked, water's binding among O on Ru and CO's barrier to burning among O on Rh (with 0.44 of a layer, against the measured 0.5), and the mean absolute error was 0.18 eV (20% of the mean size) in rev-vdW-DF2, 0.33 (37%) in r²SCAN+rVV10, 0.18 (21%) in optB88-vdW and 0.27 (30%) in RPBE. These are too few for a pass.", "A lower arrangement may exist. A fragment that is no step's reactant has seldom had such a start.", "Of 161 random states and tops on covered faces, a search twice as long from another seed found one lower by over 0.1 eV for 29 (18%), by 1.12 eV at most, and only a higher one for 25. It found one for 1 of the 2 that had none.", "In 14 random cases with no spin in the narrower cells, VASP's r²SCAN+rVV10 gave the saddles' heights over their two ends within 0.008 eV of this program's on average (1.0% of their mean size), and 0.04 eV at worst."], "outcome": "The top is a saddle that was converged on DFT's forces, with a negative curvature along its mode. DFT relaxations from its two sides gave the structures before and after it. Those could stop at 0.05 eV/Å, so either may be a shelf and no true minimum.", "top_above_the_reactants_eV": {"covered": {"rev-vdW-DF2": 0.09, "r²SCAN+rVV10": 0.04, "optB88-vdW": 0.11, "RPBE": 0.18, "range": "0.14 eV, 133% of their mean size (0.07 eV without RPBE)"}}, "top_above_the_free_molecule_eV": {"covered": {"rev-vdW-DF2": -0.99, "r²SCAN+rVV10": -1.05, "optB88-vdW": -1.13, "RPBE": 0.31, "range": "1.44 eV, 166% of their mean size (0.14 eV without RPBE)", "signs": "differ, but only by RPBE's"}}, "entrance": "PET-MAD pressed the molecule through the layer onto the slab and lifted it off in several ways, and DFT relaxed only the highest point of the lowest one or two, with the height of its centre held and springs that keep its bonds from stretching far, which can raise it. A point whose layer then moved by over 0.8 Å is passed over, so the easiest way in may be lower. It lay 5.5 Å from the slab, and at -0.24 eV against the free molecule in rev-vdW-DF2. So no clear barrier over the gas was seen, but the potential may hide one further in. The layer moved by up to 0.5 Å in that relaxation, so a point further in may lie higher.", "rates": {"about": "By transition-state theory, at kT/h over the highest in free energy of the top and the two sides, with no tunnelling, diffusion or count of equivalent paths. Where two fragments meet, a constant is per site, and is to be multiplied by both coverages. The adsorbate's atoms vibrate harmonically on a rigid slab, with imaginary modes and those under 50 cm⁻¹ raised to that, which understates the entropy of what is loosely bound. They leave out the layer's own vibrations and the entropy of its arrangements. The products apart have no energy here, so no rise to them is counted.", "°C": [200, 300, 400], "forward": {"rev-vdW-DF2_zero_point_change_to_the_top_eV": -0.04, "rev-vdW-DF2_prefactor_over_the_top_at_300_°C_per_s": "4.1e+12", "log10_rate_constant_per_s": {"rev-vdW-DF2": [12.0, 12.1, 12.3], "r²SCAN+rVV10": [12.6, 12.6, 12.7], "optB88-vdW": [11.8, 12.0, 12.1], "RPBE": [11.1, 11.4, 11.6], "range": [1.5, 1.2, 1.1], "range_without_RPBE": [0.8, 0.6, 0.6]}}, "from_the_gas": {"about": "Of an ideal gas that is trapped at every collision, and then either leaves or takes this step, on 15 sites a nm². It assumes a free way to where the path begins, which may be a ready hole in the layer, so the real chance may be orders of magnitude lower.", "collisions_per_site_and_s_at_10_Pa": [8600.0, 7800.0, 7200.0], "log10_chance_per_collision_if_the_way_in_is_free": {"rev-vdW-DF2": [0.0, 0.0, 0.0], "r²SCAN+rVV10": [0.0, 0.0, 0.0], "optB88-vdW": [0.0, 0.0, 0.0], "RPBE": [-8.0, -7.4, -6.9], "range": [8.0, 7.4, 6.9], "range_without_RPBE": [0.0, 0.0, 0.0]}}}, "in_rev-vdW-DF2": {"apart": {"AlH3(N(CH3)3)*": "Al to 2 Al and 1 Sc; H to 1 Al; H to 1 Sc", "H*": "H to 1 Al and 1 Sc"}, "along_the_path": {"before": {"eV_against_the_top_on_the_structures_mesh": -0.09, "parting_Al1–H15_Å": 1.75, "bonded": "Al to 2 Al and 1 Sc; H to 1 Al; H to 1 Sc"}, "top": {"eV_against_the_top_on_the_structures_mesh": 0.0, "parting_Al1–H15_Å": 2.13, "bonded": "Al to 2 Al and 1 Sc; H to 1 Al; H to 1 Sc"}, "after": {"eV_against_the_top_on_the_structures_mesh": -0.22, "parting_Al1–H15_Å": 3.14, "bonded": "Al to 2 Al and 1 Sc; H to 2 Al and 1 Sc; H to 1 Sc"}}, "at_the_top": {"bonds_to_the_slab_Å": {"Al1–Al(s)": [2.65, 2.94], "Al1–Sc(s)": [2.8], "H15–Al(s)": [1.72], "H16–Sc(s)": [2.03]}, "own_bonds_Å": {"Al1–N6": 2.17, "C2–N6": 1.48, "N6–C7": 1.48, "N6–C11": 1.48, "Al1–H16": 1.7, "Al1–H17": 1.62}, "bader_charge_e": -0.72, "bader_charges_e": {"Al1": 1.6, "C2": 0.3, "N6": -1.09, "C7": 0.29, "C11": 0.28}, "work_function_eV": {"the_layer_alone": 2.73, "with_it": 2.53}, "wavenumbers_cm-1": "443i 62 72 88 108 149 163 225 237 255 289 306 310 411 424 464 483 536 584 670 809 979 988 1028 1079 1084 1115 1204 1222 1226 1384 1385 1389 1415 1419 1424 1427 1440 1445 1453 1461 1756 2897 2905 2914 2969 3008 3015 3017 3051 3052", "to_the_nearest_spectators_Å": ["H10–H(l) 1.95", "H4–H(l) 2.02", "H17–H(l) 2.63"], "structure_Å": "Al1 0.00 0.00 1.87; C2 -0.76 -0.39 4.76; H3 0.20 0.10 4.95; H4 -0.57 -1.46 4.62; H5 -1.44 -0.25 5.62; N6 -1.38 0.17 3.54; C7 -1.62 1.62 3.76; H8 -2.34 1.76 4.59; H9 -0.67 2.12 4.00; H10 -2.01 2.06 2.84; C11 -2.67 -0.50 3.28; H12 -3.16 -0.05 2.40; H13 -2.51 -1.56 3.07; H14 -3.33 -0.39 4.16; H15 -0.79 -1.87 1.21; H16 -0.02 1.68 1.60; H17 1.19 -0.59 2.79; Sc(s) -0.29 1.60 -0.41; Al(s) -0.91 -1.14 -0.34; Al(s) 1.90 -0.25 -0.36; H(l) -3.54 3.02 2.10; H(l) -0.87 -3.01 3.36; H(l) 2.70 -2.72 3.14"}}, "notes": ["On the clean face's lowest proposed path DFT found no saddle, as it only falls towards the products, so there is no top to compare.", "Some of the clean face's values are from a cell of another width.", "In RPBE the reactant lies above the free molecule at this structure, so barriers and rates from that state mean little there."], "doubts": ["Some of these results are doubtful; see the notes after them."], "notes_on_the_results": {"doubts": ["On PET-MAD 13 of 56 starts of AlH3(N(CH3)3)* broke up, so it may split where it reaches the slab, as most of those starts put it in a ready hole in the layer. Its state is only the lowest that stayed whole.", "In rev-vdW-DF2 2 of 5 starts of AlH3(N(CH3)3)* on the clean face didn't stay as they were. The lowest of those became AlH2(N(CH3)3)* + H*, 0.21 eV below the given state, which may be short-lived.", "On PET-MAD 14 of 112 starts of AlH3(N(CH3)3)* on the clean face broke up, so it may split as it lands. Its state is only the lowest that stayed whole."]}, "run_times": ["a search for a fragment's layers with the learned potential PET-MAD (247 atoms): 7,625 s on 16 vCPUs (AMD EPYC).", "anneals by molecular dynamics, and relaxations with a learned potential, and not DFT (187 atoms): 129 s on one shared H100.", "relaxations with a learned potential, and not DFT (187 atoms): 2 s on one shared H100.", "rev-vdW-DF2 relaxation of a slab in our DFT code, 5 runs (187 atoms): 319 to 795 s each on 16 vCPUs (AMD EPYC, Intel Xeon).", "rev-vdW-DF2 single point on a slab in our DFT code, with a search for lower electronic states, 3 runs (187 to 204 atoms): 88 to 236 s each on 16 vCPUs (AMD EPYC, Intel Xeon).", "a search for a fragment's poses with the learned potential PET-MAD (129 atoms): 1,600 s on 16 vCPUs (AMD EPYC).", "a search for a step's saddles with the learned potential PET-MAD, 2 runs (129 to 204 atoms): 1,965 to 1,986 s each on 16 vCPUs (AMD EPYC, Intel Xeon).", "a search for a fragment's poses among spectators with the learned potential PET-MAD (204 atoms): 5,031 s on 16 vCPUs (Intel Xeon).", "rev-vdW-DF2 search for a saddle and its ends in our DFT code, with the learned potential PET-MAD choosing the steps (204 atoms): 1,740 s on 16 vCPUs (AMD EPYC).", "r²SCAN+rVV10 single point on a slab in our DFT code, with a search for lower electronic states, 2 runs (187 to 204 atoms): 137 to 195 s each on 16 vCPUs (AMD EPYC).", "optB88-vdW single point on a slab in our DFT code, with a search for lower electronic states, 2 runs (187 to 204 atoms): 50 to 83 s each on 16 vCPUs (AMD EPYC).", "RPBE single point on a slab in our DFT code, with a search for lower electronic states, 2 runs (187 to 204 atoms): 44 to 51 s each on 16 vCPUs (AMD EPYC).", "rev-vdW-DF2 force constants of an adsorbate by finite differences in our DFT code, 3 runs (204 atoms): 1,385 to 2,557 s each on 16 vCPUs (Intel Xeon)."]}